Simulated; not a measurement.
{"formula": "Y2MgTe3", "space_group": "R-3c", "property": "orbital make-up of the electronic states", "method": {"name": "r²SCAN+rVV10, with Löwdin's projections of the states", "program": "our DFT code", "known_error": "In our tests on 61 crystals, our DFT code and VASP agreed within 0.05 eV on a centre and 1 point on a share nine times in ten, but another choice of orbitals often changes a share by 10 to 60% of itself, and typically moves a centre by 0.1 eV, or by 0.3 for an early metal's d and 0.7 for a metal's p."}, "notes": ["Our DFT code projects the states on free atoms' orbitals, made orthogonal by Löwdin's method, and our own script averages over energy, so counts and shares are approximate.", "A shell's centre is the mean energy of the middle 80% of its filled states, over all its element's atoms, and its marks are the means around their 10% and 90% points. Its count includes its share of the bonds, so a formally empty shell has one too.", "Energies are from the Fermi level, and states are counted down to −17 eV. A shell may have gaps between its marks, so its centre is a mean and needn't be a level. Weight in a distant band can pull a mark far out, and the centre too.", "Densities of states are of both spins, and are converged to about 5%, except beside narrow peaks and in dips. Those at the Fermi level are averaged over about 0.1 eV, so beside a steep edge they take in its tail.", "The rest of the states lies in shells that aren't named, such as most elements' outer s, or in no orbital, as between the atoms. Most metals' empty p shells aren't projected on, so their neighbours' counts and shares take in part of that weight.", "The d shell of Y is wide enough to take in part of the neighbours' states, so its weight in the filled states and at the Fermi level can be too high.", "These states are calculated without spin–orbit coupling, which would split Te 5p."], "values": {"filled_shells": {"Y 4d": {"electrons_per_atom": 2.2, "centre_eV": null, "lower_mark_eV": null, "upper_mark_eV": -0.3}, "Te 5s": {"electrons_per_atom": 1.7, "centre_eV": -12.59, "lower_mark_eV": -13.0, "upper_mark_eV": -12.0}, "Te 5p": {"electrons_per_atom": 4.7, "centre_eV": -4.23, "lower_mark_eV": -5.7, "upper_mark_eV": -3.1}}, "states_at_the_fermi_level_per_eV_per_atom": 0.38, "mean_states_per_eV_per_atom_in_ranges_from_the_fermi_level": {"−1.5 to 0 eV": 0.22, "−0.3 to 0 eV": 0.39, "0 to 0.3 eV": 0.41, "0 to 1.5 eV": 0.76}, "shares_at_the_fermi_level_percent": {"Y 4d": 73, "Te 5p": 8, "Te 5s": 1, "the rest": 18}, "states_at_the_fermi_level_per_eV_per_atom_of_its_element": {"Y 4d": 0.82, "Te 5s": 0.007, "Te 5p": 0.061}}, "structure": {"cell": {"a": 7.673, "c": 20.637}, "sites": [["Y", "12c", 0, 0, 0.1656], ["Mg", "6b", 0, 0, 0], ["Te", "18e", 0.3351, 0, 0.25]], "relaxed_in": "r²SCAN+rVV10", "starting_structure": "a calculated one from the Alexandria database"}, "ground_state": {"method": "r²SCAN+rVV10", "program": "our DFT code", "energy_above_hull_meV_per_atom": 111, "magnetic_order": "none"}, "notes_on_the_results": {"notes": ["Part of Y 4d lies far down, among the s bands, which pull its lower mark down to −9.3 eV, and can pull its centre too, which comes out at −3.23 eV, so neither is given as a value.", "Within 1.5 eV of the Fermi level the density of states, per eV and atom and averaged over about 0.1 eV, is highest (1.18) at +1.35 eV. Unaveraged, it is under 0.002, as in a gap or a very light band, from about −2.12 to −1.02 eV."]}, "run_times": {"this_property": ["Our DFT code, r²SCAN+rVV10 single point with density of states (12 atoms, 6×6×6 k-mesh, 11×11×11 k-mesh for the density of states): 65 s on 16 vCPUs (Intel Xeon)."]}}